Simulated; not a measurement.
{"formula": "Zn4SeS3", "space_group": "R3m", "property": "point defect", "of": {"defect": "Se vacancy"}, "method": {"name": "HSE06 supercell at one k-point, with the atoms held where r²SCAN left them after a search in PBEsol, and corrected for its size", "program": "VASP 6.6.1, with our DFT code for the band gap and the permittivities, and pydefect 0.10.1 for the correction", "known_error": "Seven anion vacancies' levels were 0.5 eV from measured ones on average."}, "notes": ["Only the nearest neighbours are listed, so longer bonds may be left out.", "The remaining notes are on the crystal's structure and ground state.", "The gap in r²SCAN is typically 20 to 30% too narrow, by our tests."], "caution": "Some of these results are doubtful; see the notes after them.", "structure": {"cell": {"a": 3.859, "c": 37.837}, "sites": [["Zn", "3a", 0, 0, 0], ["Zn", "3a", 0, 0, 0.2445], ["Zn", "3a", 0, 0, 0.4963], ["Zn", "3a", 0, 0, 0.748], ["Se", "3a", 0, 0, 0.3092], ["S", "3a", 0, 0, 0.0615], ["S", "3a", 0, 0, 0.558], ["S", "3a", 0, 0, 0.8097]], "relaxed_in": "r²SCAN", "starting_structure": "a calculated one from the Alexandria database"}, "values": {"host_band_gap_eV": 2.72, "stable_charges": [2, 0, -2], "further_charges_may_be_stable": true, "transition_levels": [{"charges": "+2/0", "above_valence_band_eV": 1.03, "below_conduction_band_eV": 1.69}, {"charges": "0/-2", "above_valence_band_eV": 2.55, "below_conduction_band_eV": 0.17}]}, "ground_state": {"method": "r²SCAN", "program": "our DFT code", "energy_above_hull_meV_per_atom": 10, "magnetic_order": "none"}, "notes_on_the_results": {"notes": ["Charges from +2 to −4 were calculated, in a supercell of 56 atoms whose images lie 10.2 Å apart. There, at one mean-value k-point, away from Γ, VASP relaxed 20 defect structures with PBEsol, and then, with r²SCAN, the best at each charge that the defect held. A relaxation stops, often at its first step in the second functional, once it is predicted to gain under 4 meV more in the first or 8 meV in the second, and that gain is counted. One that runs out of steps may have up to 50 meV left. The size correction (after Kumagai and Oba) uses a static permittivity of 8.8.", "VASP then ran HSE06 on five of the defect's structures and on the perfect cell, with the atoms held. Those are the states that were stable in r²SCAN or might become so, and the hybrid hasn't tested any other charge. The valence-band top is the perfect cell's highest level, moved by r²SCAN's step from its k-point to the true top, and the gap of 2.7 eV is HSE06's by our DFT code.", "As the Fermi level rises through the gap, the defect's charge goes from +2 to 0, then −2. (+2/0) lies 1.03 eV above the valence-band top and 1.69 eV below the conduction-band bottom. It takes more than one electron at once (negative U), and there the charge +1 lies 0.49 eV higher. (0/−2) lies 2.55 eV above the valence-band top and 0.17 eV below the conduction-band bottom. It takes more than one electron at once, but there the charge −1 lies 0.08 eV higher, so near that a negative U isn't shown.", "Counting from the valence-band top, the study from r²SCAN's energies, in the same gap, has (+2/0) at 0.98 eV; (0/−2) at 2.39 eV.", "At a charge of +2, its 4 nearest Zn (at first 2.41 to 2.45 Å away) move about 0.5 Å outwards. At a charge of 0, its 4 nearest Zn (at first 2.41 to 2.45 Å away) move by up to 0.5 Å outwards and 0.6 Å inwards. At a charge of −2, one Zn atom nearby moves 1.4 Å towards the site, and then has 3 Zn at 2.39 to 2.85 Å and 2 Se at 2.66 Å, while one other Zn atom moves 0.7 Å towards the site.", "That near the conduction-band bottom, and at so high a charge, (0/−2) may not lie in the gap at all, given the error of the correction for the cell's size.", "HSE06 often makes so wide a gap too narrow, by a few tenths of an eV or, in the widest, by over 2 eV, so levels may lie further from one edge or both than is given, and one just inside the true gap may be missed."]}, "run_times": {"this_property": ["Our DFT code, r²SCAN single point (8 atoms, 100 k-points): 6 s on 4 vCPUs (AMD EPYC).", "Our DFT code, HSE06 single point (8 atoms, 100 k-points): 10 min on 16 vCPUs (AMD EPYC).", "Our DFT code, r²SCAN single point with band energies (8 atoms, 128 k-points, bands at 4 k-points): 7 s on 4 vCPUs (Intel Xeon 6975P-C).", "Our DFT code, r²SCAN DFPT Γ-point phonons, permittivity and Born charges with their ground state (8 atoms, 98 k-points, 392-point k-mesh for the density and further k-points of its own for the field's response): 34 s on 16 vCPUs (AMD EPYC).", "pydefect, finite-size charge corrections, 26 runs: 2 to 4 s each on 4 vCPUs, summing to 67 s.", "Its runs, timed or not, include those on the perfect crystal, and the semilocal search for the defect's structures."]}}